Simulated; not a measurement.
{"formula": "AgZn3(CO3)4", "space_group": "C2", "property": "dielectric response", "method": {"name": "r²SCAN finite displacements for the vibrations and the Born charges, by forces and Berry phases, and HSE06 perturbation theory for the electronic permittivity, at 0 K, in its magnetic order", "program": "dft", "known_error": "In our tests of this method on magnetic insulators in which HSE06 gave a value, most of them with a U, the electronic permittivity was typically 5% from the measured one (12 crystals, whose mean errors reached 10%), and the static one typically 7% (15, many measured at room temperature, whose mean errors reached 21%), but no tested crystal had a moment on a 4d or 5d metal."}, "notes": ["Perturbation theory here doesn't take r²SCAN with spin, so the electronic permittivity is HSE06's, on the same structure.", "The indices and the reflectance, at normal incidence, hold well below the gap and above the vibrations, and the polarisability is by Clausius and Mossotti's relation. A single permittivity is a mean over directions, and the single index and the reflectance follow from the mean electronic permittivity. The principal indices are listed lowest first, and the birefringence is their spread.", "Tensors have x along a and y in the plane of a and b, and a Born tensor is that of the atom at its site's listed position, with a row for each direction of the field. An element's sites are numbered in the structure's order.", "The listed frequencies are harmonic, at Γ and transverse, with each degenerate set given once. Stability away from Γ wasn't calculated.", "The static permittivity is for a cell that keeps its shape, so it leaves out any part from a piezoelectric strain.", "The remaining notes are on the crystal's structure and ground state.", "r²SCAN can choose the wrong magnetic order, or give one to a crystal that really has none."], "caution": "Some of these results are doubtful; see the notes after them.", "values": {"static_permittivity": 11.2, "electronic_permittivity": 4.21, "ionic_permittivity": 6.95, "refractive_index": 2.05, "principal_refractive_indices": [1.864, 1.871, 2.375], "birefringence": 0.51, "reflectance_below_the_gap": 0.119, "electronic_polarisability_Å3_per_formula_unit": 25.1, "static_permittivity_tensor": [[12.1, 0, -2.1], [0, 9.88, 0], [-2.1, 0, 11.5]], "electronic_permittivity_tensor": [[4.86, 0, -1.03], [0, 3.48, 0], [-1.03, 0, 4.28]], "born_charges_e": [{"site": "Ag", "mean": 2.47, "tensor": [[2.96, 0, -0.57], [0, 1.31, 0], [-0.54, 0, 3.13]]}, {"site": "Zn1", "mean": 2.74, "tensor": [[3.21, 0, -0.18], [0, 2.54, 0], [-0.23, 0, 2.47]]}, {"site": "Zn2", "mean": 2.57, "tensor": [[2.55, 0.1, -0.34], [0.1, 2.57, 0.08], [0.03, -0.24, 2.61]]}, {"site": "C1", "mean": 3.1, "tensor": [[2.43, 0, -1.65], [0, 3.78, 0], [-3.9, 0, 3.09]]}, {"site": "C2", "mean": 2.34, "tensor": [[1.89, 0, -1.48], [0, 3.25, 0], [-1.62, 0, 1.88]]}, {"site": "C3", "mean": 1.95, "tensor": [[1.16, -1.65, -0.87], [0.33, 2.82, -0.15], [-1.39, 0.74, 1.86]]}, {"site": "O1", "mean": -1.74, "tensor": [[-1.59, 0, -0.13], [0, -2.78, 0], [0.1, 0, -0.84]]}, {"site": "O2", "mean": -1.91, "tensor": [[-1.48, 0, 0.01], [0, -3.01, 0], [0.52, 0, -1.23]]}, {"site": "O3", "mean": -1.63, "tensor": [[-1.55, 0.59, 1.01], [0.71, -1.54, -0.32], [0.82, -0.5, -1.79]]}, {"site": "O4", "mean": -1.88, "tensor": [[-1.44, -0.63, 1.18], [-0.5, -1.39, 0.56], [1.6, 0.59, -2.79]]}, {"site": "O5", "mean": -1.77, "tensor": [[-1.74, 1.53, 1.45], [0.37, -1.53, -0.47], [0.79, -0.68, -2.06]]}, {"site": "O6", "mean": -1.29, "tensor": [[-0.74, -0.36, 0.05], [0.73, -1.59, -0.5], [0.72, -0.22, -1.54]]}, {"site": "O7", "mean": -1.46, "tensor": [[-1.95, -0.39, -0.48], [-0.43, -1.88, 0.06], [0.26, -0.27, -0.54]]}], "infrared_active_frequencies_cm-1": [75, 90, 93, 112, 112, 124, 127, 137, 150, 151, 155, 160, 165, 179, 182, 201, 201, 204, 232, 240, 257, 259, 273, 282, 308, 311, 318, 326, 328, 334, 346, 347, 369, 666, 667, 677, 706, 708, 709, 725, 728, 826, 836, 838, 858, 1080, 1086, 1097, 1114, 1348, 1366, 1370, 1436, 1436, 1479, 1480, 1507], "permittivity_that_each_adds": [0.09, 0.02, 0.02, 0.0, 0.0, 0.07, 0.69, 0.67, 0.17, 0.19, 0.46, 0.03, 0.15, 0.78, 0.05, 0.0, 0.05, 0.92, 0.04, 0.38, 0.0, 0.3, 0.2, 0.21, 0.18, 0.05, 0.35, 0.02, 0.01, 0.08, 0.01, 0.01, 0.01, 0.0, 0.0, 0.0, 0.0, 0.0, 0.0, 0.02, 0.0, 0.03, 0.0, 0.0, 0.01, 0.01, 0.0, 0.0, 0.0, 0.04, 0.15, 0.16, 0.06, 0.09, 0.08, 0.03, 0.0], "other_optical_frequencies_cm-1": [], "highest_polar_longitudinal_frequency_cm-1": 1566}, "structure": {"cell": {"a": 7.544, "b": 9.538, "c": 6.074, "beta": 111.56}, "sites": [["Ag", "2a", 0, 0, 0], ["Zn", "2a", 0, 0.4287, 0], ["Zn", "4c", 0.2295, 0.737, 0.5351], ["C", "2b", 0, 0.0052, 0.5], ["C", "2b", 0, 0.4671, 0.5], ["C", "4c", 0.2295, 0.6998, 0.0417], ["O", "2b", 0, 0.6017, 0.5], ["O", "2b", 0, 0.8721, 0.5], ["O", "4c", 0.0673, 0.3997, 0.3649], ["O", "4c", 0.0803, 0.0729, 0.3785], ["O", "4c", 0.1774, 0.766, 0.1881], ["O", "4c", 0.2035, 0.265, 0.0952], ["O", "4c", 0.2189, 0.5636, 0.0276]], "relaxed_in": "r²SCAN", "starting_structure": "a calculated one from the Alexandria database"}, "ground_state": {"method": "r²SCAN", "program": "dft", "energy_above_hull_meV_per_atom": 35, "magnetic_order": "antiferromagnetic", "kind_of_order_is_decided_in_this_method": false}, "notes_on_the_results": {"notes": ["Of the 6.95 that the ions add to the mean permittivity, 0.92 comes from the vibration at 204 cm⁻¹ (kinetic energy 63% O and 22% Ag), 0.78 from that at 179 cm⁻¹ (48% O and 46% Zn) and 0.69 from that at 127 cm⁻¹ (42% Zn, 35% O and 19% Ag). The polar vibrations' mean frequency, weighted by what each adds and taken over inverse squares, is 183 cm⁻¹. That leaves out those under 90 cm⁻¹, which together add only 0.09.", "The lowest optical vibration's kinetic energy is 39% Ag, 37% Zn and 23% O, and the highest one's 72% C and 28% O.", "Where the gap without exact exchange is narrow or closed, as it is here, HSE06's electronic permittivity can be far off.", "Whether it has a gap depends on its magnetic state, since it is a metal in at least one other that was tried.", "A comparison in PBEsol, with a U of 5 eV on Ag, on the crystal relaxed again, gave no result. In PBEsol+U the crystal has no gap, so it screens a steady field completely. That relaxation, and any run in PBEsol with phonons or Berry phases, count in this record's times, but not in its values.", "The remaining notes are on the crystal's structure and ground state.", "The crystal's relaxation began in space group R32 with 20 atoms in the primitive cell, and didn't keep that symmetry.", "The magnetic order is undecided, since the states that were compared may fill their orbitals differently.", "Against the structure on which the magnetic orders were first compared, the lowest one's relaxation shifts atoms by up to 0.25 Å.", "Without a U, the gap in r²SCAN of a compound with moments on an open d shell can be several times too narrow."]}, "run_times": {"this_property": ["r²SCAN finite-difference Γ-point phonons with their ground state (40 atoms, 108 k-points, spin-polarised): 76 min on 16 vCPUs (Intel Xeon).", "r²SCAN single point with Berry-phase polarisation, 67 runs (40 atoms, 144 k-points, spin-polarised): 48 s to 4.2 min each on 16 vCPUs (Intel Xeon), summing to 2.8 h.", "HSE06 single point (40 atoms, 24 k-points, spin-polarised): 98 s on 16 vCPUs (Intel Xeon).", "HSE06 DFPT permittivity and Born charges with their ground state (40 atoms, 24 k-points, further k-points of its own for the field's response, spin-polarised): 26 min on 32 vCPUs (Intel Xeon).", "PBEsol+U single point, 2 runs (40 atoms, 24 k-points, spin-polarised): 30 to 31 s each on 4 vCPUs (AMD EPYC).", "PBEsol+U single point, 2 runs: 16 s (20 atoms, 420 k-points) and 33 s (40 atoms, 256 k-points) on 16 vCPUs (AMD EPYC).", "PBEsol+U search for the lowest filling of the orbitals (40 atoms, 9 k-points, spin-polarised, light settings): 38 s on 4 vCPUs (AMD EPYC).", "PBEsol+U relaxation, 2 runs (40 atoms, 108 k-points, spin-polarised, 8 steps): 80 s to 3.0 min each on 16 vCPUs (AMD EPYC).", "PBEsol+U single point with band energies (20 atoms, 420 k-points, bands at 329 k-points): 39 s on 16 vCPUs (AMD EPYC).", "Together these used 81 vCPU-hours."]}}